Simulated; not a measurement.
{"formula": "SrAl2Si2O8", "space_group": "P2_1/c", "property": "band gap", "method": {"name": "HSE06, without phonons or spin–orbit coupling, but for the values that name the coupling", "program": "dft"}, "structure": {"cell": {"a": 8.347, "b": 9.39, "c": 8.904, "beta": 90.3}, "sites": [["Sr", "4e", 0.2495, 0.0882, 0.1098], ["Al", "4e", 0.0704, 0.6937, 0.0552], ["Al", "4e", 0.4313, 0.075, 0.7317], ["Si", "4e", 0.0607, 0.08, 0.7401], ["Si", "4e", 0.4438, 0.6998, 0.0607], ["O", "4e", 0.0065, 0.0745, 0.3104], ["O", "4e", 0.0565, 0.6309, 0.6241], ["O", "4e", 0.0594, 0.1905, 0.6004], ["O", "4e", 0.2402, 0.0755, 0.8127], ["O", "4e", 0.2662, 0.653, 0.0106], ["O", "4e", 0.4314, 0.1906, 0.5787], ["O", "4e", 0.446, 0.6353, 0.6203], ["O", "4e", 0.4897, 0.0928, 0.3077]], "relaxed_in": "r²SCAN", "starting_structure": "a calculated one from the Open Quantum Materials Database"}, "values": {"band_gap_eV": 6.7, "gap_type": "direct", "valence_top_at": "Γ", "conduction_bottom_at": "Γ", "least_direct_gap_eV": 6.7, "band_gap_with_spin_orbit_eV": 6.7}, "ground_state": {"method": "r²SCAN", "program": "dft", "energy_above_hull_meV_per_atom": 0, "band_gap_eV": 5.57, "magnetic_order": "none"}, "notes_on_the_results": {"notes": ["Spin–orbit coupling doesn't change the gap in r²SCAN on this structure, and so is taken not to change HSE06's."], "on_the_method": {"known_error": "In our tests on 19 crystals other than halides to which it gave over 6 eV, HSE06 missed the measured gap, mostly an edge of absorption, by 0.65 eV on average, and was usually too narrow."}}, "run_times": {"this_property": ["HSE06 single point with band energies (52 atoms, 8 k-points, bands at 5 k-points): 25 s on 32 vCPUs (AMD EPYC).", "r²SCAN+SOC single point with band energies (52 atoms, 16 k-points, with a search for the band edges over many further k-points): 52 s on 16 vCPUs (Intel Xeon).", "Together these used 27 vCPU-minutes.", "Of these, the runs added for a study of the band edges with spin–orbit coupling (methods run: r²SCAN+SOC) used 14 vCPU-minutes.", "A calculation may also rest on runs that weren't added for it."]}}